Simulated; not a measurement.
{"formula": "HfTiN", "space_group": "P3m1", "property": "magnetic moments under pressure", "method": {"name": "r²SCAN, from cells of slightly less and more volume with the shape and atoms relaxed, at 0 K", "program": "dft", "known_error": "In our tests of r²SCAN on three strongly magnetic metals, the net moment's fall with pressure was within 12% of the measured one in two of them, but three times too small in YFe₂, and in 29 crystals whose d ln m/d ln V was 1 or more, another meta-GGA found no magnetic order in half, and typically differed by a factor of two in the rest."}, "notes": ["The values leave out spin–orbit coupling."], "caution": "The crystal's structure or ground state is in some doubt; see the notes after the results.", "values": {"log_moment_slope_with_log_volume": null, "hydrostatic_bulk_modulus_GPa": 174}, "structure": {"cell": {"a": 3.122, "c": 4.969}, "sites": [["Hf", "1a", 0, 0, 0], ["Ti", "1b", "1/3", "2/3", 0.4912], ["N", "1c", "2/3", "1/3", 0.2644]], "relaxed_in": "r²SCAN", "starting_structure": "a calculated one from the Alexandria database"}, "ground_state": {"method": "r²SCAN", "program": "dft", "energy_above_hull_meV_per_atom": 65, "magnetic_order": "ferromagnetic", "kind_of_order_is_decided_in_this_method": false}, "notes_on_the_results": {"notes": ["With 2% less and more volume (steps of 0.02 in ln V), and the shape and atoms relaxed, in the same magnetic order, the pressure changes by +3.66 and −3.31 GPa, which is a bulk modulus of 174 GPa. Each 1% of volume changes a by 0.36% and c by 0.27%.", "The moments are lost when stretched, so no slope is given. From the squeezed cell to the stretched one, the integral of the spin density's size is 0.113, 0.085 and 0.000 μB per atom.", "The remaining notes are on the crystal's structure and ground state.", "Another structure of this formula, one from OQMD in space group Cmmm, lies 46 meV per atom below the crystal.", "The magnetic order is undecided, since the lowest states are too close to rank with confidence. DFT often gives a metal weak moments that the real one lacks, so this one's may not be real."]}, "run_times": {"this_property": ["r²SCAN relaxation in a fixed cell, 10 runs (3 atoms, 6,048 k-points, spin-polarised): from 16 s (1 step) to 1.7 min (4 steps) on 16 vCPUs, summing to 9.2 min."]}}